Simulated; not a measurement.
{"formula": "Na2PbHf3O8", "space_group": "R3m", "property": "Bader charges", "method": {"name": "r²SCAN, with Bader's analysis of the density", "program": "our DFT code", "known_error": "In our tests on over 100 crystals, our DFT code's and VASP's mean charges of an element differed by 0.01 e in the median, and by about 0.3 e at most, in perchlorates, where our DFT code's match a calculation with all the electrons."}, "notes": ["A Bader charge is not an oxidation state: in a salt it's usually smaller, and in an alloy it also counts how the atoms share the space.", "Our own script averages the atoms' charges, and gives any maximum of the density on a bond between two like atoms of a non-metal or metalloid to those atoms.", "The values leave out spin–orbit coupling.", "The remaining notes are on the crystal's structure and ground state.", "The gap in r²SCAN is typically 20 to 30% too narrow, by our tests.", "With spin–orbit coupling a gap in r²SCAN is usually too narrow, so it needn't be nearer the real one than the gap without."], "values": {"mean_charges_e": {"Na": 0.89, "Pb": 1.35, "Hf": 2.67, "O": -1.39}, "mean_basin_volumes_Å3": {"Na": 9.3, "Pb": 27.2, "Hf": 10.2, "O": 16.5}}, "structure": {"cell": {"a": 6.437, "c": 17.432}, "sites": [["Na", "3a", 0, 0, 0], ["Na", "3a", 0, 0, 0.3799], ["Pb", "3a", 0, 0, 0.6211], ["Hf", "9b", 0.169, 0.831, 0.8314], ["O", "3a", 0, 0, 0.2304], ["O", "3a", 0, 0, 0.7755], ["O", "9b", 0.1489, 0.8511, 0.1043], ["O", "9b", 0.1827, 0.8173, 0.5631]], "relaxed_in": "r²SCAN", "starting_structure": "a calculated one from the Alexandria database"}, "ground_state": {"method": "r²SCAN", "program": "our DFT code", "energy_above_hull_meV_per_atom": 85, "magnetic_order": "none"}, "run_times": {"this_property": ["Our DFT code, r²SCAN single point with Bader charges (14 atoms, 6×6×6 k-mesh): 28 s on 4 vCPUs (Intel Xeon)."]}}